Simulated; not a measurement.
{"kind": "a ferroelectric domain wall in a random alloy", "material": "PbTi₀.₆₆₇Zr₀.₃₃₃O₃", "phase": "the tetragonal perovskite (P4mm), whose non-polar parent is cubic", "condition": "on its own relaxed lattice", "wall": "180° wall on (100), as it was built. ", "method": "Plane-wave PAW DFT at 0 K, with no applied field and no zero-point energy, in the DFT code, whose builds are named with the runs below. The main method is r²SCAN+rVV10, on whose forces the structures were relaxed. The periodic cell has 180 sites and two walls, and is 36 Å long. It holds one random arrangement (number 1), with the guests spread evenly over the planes, and its lattice is the single domain's, relaxed in the host's shape. The wall's energy is the mean of four walls, from two cells in which the domains have changed places, so that the alloy's local preference for either domain cancels. One wall was then put at four places, 4.0 Å apart, which climbing elastic bands join, with the wall held flat, so that all the rows of atoms in one plane reverse together. A wall that moves row by row meets lower barriers. The learned potential PET-MAD proposed starts and steps. It relaxed 6 shaken copies of each single domain, 11 of each place of the wall and several starting paths for each band, and DFT tried the lowest. A copy of a single domain in which a row had reversed wasn't counted, though in a rich alloy one can be lower. The values in r²SCAN, PBEsol, LDA and HSE06 are single points on the main method's structures, which tend to agree better than separate relaxations would. In one test such points' barriers in the LDA and HSE06 changed by 15 mJ/m² with the cell's length, or about a fifth of a typical 180° wall's. The DFT code's energies are on a shifted 3×3×1 k-mesh, where the relaxations and the images of the bands had 2×2×1, at a cutoff of 540 eV (510 in HSE06). Its search for lower electronic states was on for each of those points, which were closed shells, without spin.", "numerical_checks": "One arrangement in a small cell is only a sample. Along one series of AlScN the wall's energy strayed from a smooth trend by up to about 20%. Barriers hold only for the cell that is named, since in AlN eight lone defects' effects on one changed by 100% of their mean size, on average, in a cell of twice the area.", "series": ["The 180° wall on (100), in PbTiO₃ alloyed with Zr, in arrangement 1, changing the share of its Ti that is replaced", "The 180° wall on (100), in PbTiO₃ with about 33% of its Ti replaced, in arrangement 1, changing the guests"], "lab_check": "No measured barrier or binding energy was found, nor any directly measured wall energy, so those are unchecked. The check on walls' widths was missed. In the main method PbTiO₃'s 90° wall has a width 2ξ of 3.5 Å, against 10 to 15 Å imaged at room temperature (65 to 77% less), and its energy of 70 mJ/m² is 40% above an estimate from those images (both as quoted in arXiv:cond-mat/0109257). Its 180° wall on SrTiO₃'s lattice goes from −90% to +90% in 1.4 cells, against 2 to 3 (arXiv:2209.01912). BaTiO₃'s 90° wall couldn't be compared, since its unstrained tetragonal phase is unstable at 0 K. PbTiO₃'s c/a is 1.086 in the main method and 1.167 in plain r²SCAN, against 1.064 at room temperature (2 and 10% more; doi:10.1107/S2052520616005114). Fe paired with an oxygen vacancy pins walls more than Nb does, as the hardening of PZT suggests (PMC5458888).", "doubts": ["Some of these results are doubtful; see the notes after them."], "frame": "The wall lies in the xy plane, with the domain A above it and B below, and a step moves it upwards, so that B grows. From the non-polar parent, A's cations are shifted against its anions towards +x, and B's towards −x, and at a 90° wall both towards +z as well. A row is a line of atoms along x.", "steps": [{"band": 1, "cations_in_the_rows_that_reverse": {"Pb": 8, "Ti": 3, "Zr": 1}, "barrier_upwards_and_downwards_eV": {"r²SCAN+rVV10": [0.275, 0.284], "r²SCAN": [0.286, 0.295], "PBEsol": [0.269, 0.277], "LDA": [0.296, 0.314], "HSE06": [0.347, 0.357]}}, {"band": 2, "cations_in_the_rows_that_reverse": {"Ti": 2, "Zr": 2, "Pb": 4}, "barrier_upwards_and_downwards_eV": {"r²SCAN+rVV10": [0.103, 0.1], "r²SCAN": [0.111, 0.107], "PBEsol": [0.112, 0.106], "LDA": [0.147, 0.127], "HSE06": [0.129, 0.121]}}, {"band": 3, "cations_in_the_rows_that_reverse": {"Pb": 8, "Ti": 3, "Zr": 1}, "barrier_upwards_and_downwards_eV": {"r²SCAN+rVV10": [0.232, 0.298], "r²SCAN": [0.241, 0.31], "PBEsol": [0.225, 0.294], "LDA": [0.248, 0.327], "HSE06": [0.292, 0.362]}}], "in_r²SCAN+rVV10": {"lattice_Å": {"a": 3.964, "c": 4.193}, "shift_between_the_domains_as_a_share_of_the_pure_host's": 0.941, "wall's_area_in_the_cell_Å2": 66.5, "pure_host's_wall_energy_mJ_per_m2": 222, "bonds_and_charges": {"about": "An ion's neighbours are the counter-ions within 1.27 times the mean of its three shortest bonds.", "in_a_single_domain": {"Pb": {"ions_by_number_of_neighbours": {"8": 30, "12": 6}, "shortest_mean_longest_bond_Å": [2.453, 2.719, 3.212], "least_and_most_Bader_charge": [1.39, 1.44]}, "O": {"least_and_most_Bader_charge": [-1.35, -1.18]}, "Ti": {"ions_by_number_of_neighbours": {"5": 13, "6": 11}, "shortest_mean_longest_bond_Å": [1.75, 1.966, 2.412], "least_and_most_Bader_charge": [2.29, 2.33]}, "Zr": {"ions_by_number_of_neighbours": {"6": 12}, "shortest_mean_longest_bond_Å": [1.951, 2.103, 2.42], "least_and_most_Bader_charge": [2.62, 2.65]}}, "within_2.9_Å_of_the_walls": {"Pb": {"ions_by_number_of_neighbours": {"8": 2, "10": 3, "11": 2, "12": 1}, "shortest_mean_longest_bond_Å": [2.413, 2.812, 3.253], "least_and_most_Bader_charge": [1.38, 1.43]}, "O": {"least_and_most_Bader_charge": [-1.34, -1.2]}, "Ti": {"ions_by_number_of_neighbours": {"5": 2, "6": 8}, "shortest_mean_longest_bond_Å": [1.78, 1.989, 2.345], "least_and_most_Bader_charge": [2.29, 2.34]}, "Zr": {"ions_by_number_of_neighbours": {"6": 6}, "shortest_mean_longest_bond_Å": [1.994, 2.103, 2.429], "least_and_most_Bader_charge": [2.63, 2.65]}}}}, "gap_on_the_k-mesh,_which_misses_Γ,_in_a_single_domain_and_with_the_walls_eV": {"r²SCAN+rVV10": [2.68, 2.83], "HSE06": [3.61, 3.74]}, "structure_in_r²SCAN+rVV10": {"about": "The atoms within 2.9 Å of the plane where the domains were joined, in Å.", "cell": [[8.386, 0.0, 0.0], [0.0, 7.928, 0.0], [-0.039, -0.055, 35.758]], "atoms": ["Ti 1.991 6.025 -2.023", "O 0.183 5.931 -1.972", "O 2.274 -0.047 -1.994", "Zr 1.969 2.019 -2.061", "O -0.025 1.948 -1.927", "O 2.332 4.049 -2.017", "Ti 6.107 6.022 -2.045", "O 4.333 5.933 -1.934", "O 6.426 -0.026 -2.020", "Ti 6.199 2.114 -2.031", "O 4.357 1.978 -2.002", "O 6.402 3.966 -2.021", "Pb -0.286 0.173 -0.193", "O 2.150 5.810 0.009", "Pb -0.064 4.276 -0.131", "O 2.289 2.003 -0.036", "Pb 4.257 0.335 -0.036", "O 6.457 5.902 -0.124", "Pb 4.028 4.154 -0.177", "O 6.286 1.858 -0.041", "Ti 2.221 5.985 1.893", "O 0.012 5.775 1.977", "O 1.920 -0.095 2.055", "Zr 2.128 2.001 1.988", "O -0.103 2.054 1.917", "O 2.116 4.033 2.169", "Zr 6.382 5.963 1.964", "O 4.091 6.001 1.983", "O 6.257 0.059 1.983", "Ti 6.442 2.040 1.947", "O 4.168 1.806 2.000", "O 6.075 3.883 1.953"]}, "notes_on_the_results": {"doubts": ["As those two cells relaxed, 3 of their 72 rows moved by over a third of a reversal, so the walls aren't all flat.", "Band 3 didn't fully converge, and the largest force at its top is 0.05 eV/Å."]}, "run_times": ["r²SCAN+rVV10 relaxation of the unit cell, with starts or steps proposed by the learned potential PET-MAD, and its Berry phases (5 atoms): 31 s on 8 vCPUs (AMD EPYC).", "r²SCAN+rVV10 relaxations and elastic bands of a clean wall in the DFT code, with starts or steps proposed by the learned potential PET-MAD (45 atoms): 1,004 s on 8 vCPUs (AMD EPYC).", "r²SCAN+rVV10 single points, with a search for lower electronic states (45 atoms): 272 s on 8 vCPUs (AMD EPYC).", "r²SCAN+rVV10 relaxations of the alloy's two single domains, in the DFT code, with starts or steps proposed by the learned potential PET-MAD (180 atoms): 606 s on 8 vCPUs (AMD EPYC).", "r²SCAN+rVV10 relaxations of the alloy with the wall at one place, in the DFT code, with starts or steps proposed by the learned potential PET-MAD, 4 runs (180 atoms): 294 to 1,218 s each on 16 vCPUs (AMD EPYC).", "r²SCAN+rVV10 relaxations of the alloy with the wall at one place, in the DFT code, with starts or steps proposed by the learned potential PET-MAD (180 atoms): 1,255 s on 8 vCPUs (AMD EPYC).", "r²SCAN+rVV10 elastic bands of one step of the wall, in the DFT code, with starts or steps proposed by the learned potential PET-MAD, 3 runs (180 atoms): 1,028 to 2,023 s each on 16 vCPUs (AMD EPYC).", "r²SCAN+rVV10 single points, with a search for lower electronic states (180 atoms): 4,664 s on 16 vCPUs (AMD EPYC 9755).", "r²SCAN single points, with a search for lower electronic states (180 atoms): 4,165 s on 16 vCPUs (Intel Xeon 6975P-C).", "PBEsol single points, with a search for lower electronic states (180 atoms): 1,650 s on 16 vCPUs (AMD EPYC 9755).", "LDA single points, with a search for lower electronic states (180 atoms): 1,492 s on 16 vCPUs (AMD EPYC 9755).", "HSE06 single points, with a search for lower electronic states (180 atoms): 290 s on one H100."]}